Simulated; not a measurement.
{"film": "amorphous In–Ga oxide (In:Ga = 2:1)", "defect": "two H in an oxygen vacancy", "method": "Plane-wave PAW DFT in VASP 6.6.1, with the potentials In_d, Ga_d_GW, Zn, O and H, at 450 eV, in a periodic amorphous cell of about 72 metal atoms, made self-consistent at the one k-point (¼, ¼, ¼). Each run begins with a rough one in PBEsol, which in a charged cell gives a BRMIX warning, as it starts from neutral atoms. Every run is a single point at a structure that r²SCAN relaxed in our DFT code, in a cell that a learned potential had quenched. A defect's structure is a minimum from a search about one site. It needn't be the lowest there, nor its charge the stable one. The cell has one defect for about 100 O, and a uniform background cancels any charge. Its O are matched to the perfect film's by the least movement, which also names any vacant site, and a distance from the defect is from the nearest of that site and its H. r²SCAN and LAK are meta-GGAs, and HSE06 is a screened hybrid. A shift is a core electron's binding energy, as XPS sees it, less its element's mean in the perfect cell. An initial-state shift has no hole, and is that of the depth of r²SCAN's 1s level, for the metals too. A shift with the hole comes from the cost in total energy of taking an electron from one atom's O 1s, In 3d, Ga 2p or Zn 2p shell and out of the cell, while the valence electrons relax, without spin, and the atoms and the other core electrons are held. That cost less the 1s level's depth is set against its mean over eight O, or two atoms of that metal, drawn at random from the perfect cell, and the difference is added to the initial-state shift. A defect's cell is aligned with the perfect one on the levels of the half of the atoms that lie furthest from the defect. The atoms described are any hydroxyl's O, the nearest metal to any H on metal and, where electrons are trapped, the nearby metal or pair of metals whose spheres gain most s electrons in r²SCAN. Beside an H, those must also match the metals that hold the electrons in our DFT code. If that leaves no O or no metal, the most changed one is added, which is that within 4 Å whose 1s level the defect moves most, up or down. In, Ga and Zn count as bonded to O within 2.65, 2.35 and 2.5 Å, and to H within 2.45, 2.2 and 2.25, and H to O within 1.3.", "film's_making": "The film is modelled by 8 cubic, periodic and stoichiometric cells of 180 atoms, with no surface and no hydrogen of their own. A learned potential cooled each from a melt, at 10 K/ps from 1,900 to 700 K, at no pressure. r²SCAN relaxed the cells to zero pressure, though a cube keeps a shear stress of about 1 GPa, and aged them: it put a vacancy (neutral, and +2) or a proton at each O, or a hydride beside each metal atom, relaxed, undid that and relaxed again, and kept any form that was over 0.04 eV lower with no O–O or metal–metal bond. A wider search can still find lower ones. A sputtered or ALD film isn't made so, and its structure may differ.", "known_errors": "An initial-state shift can have the wrong sign beside a defect: in our first 450 or so defects, r²SCAN's hole added 0.4 to 1.0 eV at a hydroxyl, and took 0.3 to 1.0 eV from a metal with trapped electrons, 0.2 ± 0.1 from a hydride's metal and 0.1 ± 0.2 from an O beside a vacancy. Beside a charged defect that was alone, with no free carriers, the shifts would be roughly 0.2 eV higher for each positive charge and lower for each negative one, which can be 100% of them, and that isn't added. The few drawn atoms leave the zero of the shifts with a hole unsure by about 0.04 eV, or 8% of a shift of 0.5 eV. In five defects' cells, a cutoff of 600 eV or four k-points moved r²SCAN's shifts by at most 0.01 eV, or 2% of their mean size. Between gases, such shifts were within about 5% of those of PySCF with all electrons, though each metal had only two or three gases. No larger cell was tried, and no second code has repeated a film.", "lab_check": "Against hydroxyls' measured O 1s shifts in eight crystalline hydroxides and oxyhydroxides, r²SCAN's were 14% (0.16 eV) off on average, mostly too small, which passes our bar of 25%. LAK's and HSE06's were 12% off. In amorphous InGaZnO₄, ZnGa₂O₄ and ZnAl₂O₄, seven separations of O 1s from a metal's line, less the same in that metal's own oxide, were 92% (0.23 eV) off in r²SCAN, which misses that bar, though the sources themselves scatter by 0.1 to 0.3 eV. The shifts of metal–metal bonds in GaSe and InSe had the right sign and were 33% too small, but are too few for a test. No shift at a vacancy or a hydride was checked.", "series": "XPS shifts: pairs of H in oxygen vacancies in amorphous In–Ga oxide (In:Ga = 2:1)", "cell": {"name": "cell 5, site 160", "atoms_with_no_defect": "In48 Ga24 O108", "side_Å": 13.2, "film's_density_g/cm³": 6.44}, "charge": "0", "hydrogen_is": "two H on metals", "metals_about_the_vacant_site_in_the_perfect_film": "InGa2", "atoms_within_4_Å_of_the_defect_or_described_below,_by_their_numbers_in_this_cell,_xyz_in_Å": "the vacant site: -0.76 0.55 -1.18; H 179: 0.00 0.00 0.00; H 180: -1.10 1.10 -1.64; Ga 51: 0.26 -1.13 -1.02; Ga 64: -2.39 1.18 -0.57; In 40: 0.08 1.60 -3.25; O 173: 1.47 0.11 -2.23; O 172: -3.29 2.39 -1.72; O 165: -0.89 -2.42 0.14; O 152: 2.34 0.46 1.01; O 158: -0.60 -1.78 -2.50; O 114: -1.38 0.41 -4.28; O 97: -3.50 -0.30 -1.60; O 136: -0.20 -0.34 2.82; O 118: -2.71 0.06 0.94; O 157: -2.10 2.72 0.54; O 110: 1.13 2.93 -1.82; O 117: 1.67 -2.29 -0.66; In 41: 2.42 1.47 -0.87; Ga 53: 1.31 0.86 2.57; In 7: -1.69 -1.62 1.90; In 32: -2.45 -1.15 -3.22; O 80: 0.25 2.40 2.26; O 78: -0.46 3.24 -4.50; O 105: 1.95 -2.22 2.10; In 8: 3.33 -1.46 0.59; In 2: -4.73 1.26 -2.69; In 4: 0.74 -3.59 0.97; In 26: -3.10 4.22 -0.69; Ga 57: -1.57 2.70 2.26", "atoms": [{"line": "O 1s of atom 158", "is": "the most changed O within 4 Å", "neighbours_(and_how_many_O_each_metal_has)": "Ga at 1.83 Å (4 O), Ga at 1.95 Å (5 O), In at 2.08 Å (6 O)", "from_the_defect_Å": 2.68, "in_the_perfect_film": "Ga at 1.88 Å (5 O), Ga at 2.02 Å (5 O), In at 2.12 Å (6 O), In at 2.41 Å (5 O)", "moved_from_there_Å": 0.4, "initial-state_shift_in_r²SCAN_eV": -0.21, "of_which_the_change_from_the_perfect_film_eV": -0.48, "shift_with_the_hole_eV": {"r²SCAN": 0.03, "LAK": 0.03, "HSE06": 0.01}}, {"line": "Ga 2p of atom 51", "is": "the nearest metal to an H on metal", "neighbours": "O at 1.83, 1.86, 2.08 and 2.11 Å; H at 1.54 Å; nearest metal In at 3.20 Å", "from_the_defect_Å": 1.54, "in_the_perfect_film": "O at 1.87, 1.88, 1.90, 2.02 and 2.03 Å; nearest metal In at 3.27 Å", "moved_from_there_Å": 0.17, "initial-state_shift_in_r²SCAN_eV": -0.24, "of_which_the_change_from_the_perfect_film_eV": -0.37, "shift_with_the_hole_eV": {"r²SCAN": -0.36, "LAK": -0.36, "HSE06": -0.42}}, {"line": "Ga 2p of atom 64", "is": "the nearest metal to an H on metal", "neighbours": "O at 1.91, 1.91, 1.91 and 2.12 Å; H at 1.67 Å; nearest metal In at 3.13 Å", "from_the_defect_Å": 1.67, "in_the_perfect_film": "O at 1.85, 1.87, 1.92, 1.92 and 2.24 Å; nearest metal In at 3.17 Å", "moved_from_there_Å": 0.21, "initial-state_shift_in_r²SCAN_eV": 0.11, "of_which_the_change_from_the_perfect_film_eV": 0.45, "shift_with_the_hole_eV": {"r²SCAN": -0.09, "LAK": -0.07, "HSE06": -0.1}}], "other_atoms_within_4_Å": {"columns": "the atom (and its neighbours), its distance from the defect in Å, its initial-state shift in r²SCAN, and the change in that from the perfect film, in eV", "rows": ["In 40 (5 O and 1 H, was 6 O) 2.06 0.42 0.06", "O 173 (In2Ga2) 2.51 0.54 0.10", "O 172 (In2Ga) 2.55 -0.41 -0.14", "O 165 (In3Ga) 2.59 0.36 -0.17", "O 152 (In3Ga) 2.59 0.20 0.19", "O 114 (In2Ga) 2.74 -0.14 -0.08", "O 97 (In3Ga) 2.78 0.47 0.21", "O 136 (In2Ga2) 2.85 -0.04 0.12", "O 118 (InGa2) 2.87 -0.01 0.26", "O 157 (InGa2) 2.89 -0.21 0.13", "O 110 (In2Ga) 2.89 0.20 0.00", "O 117 (In2Ga2) 2.91 0.10 -0.04", "In 41 (6 O) 2.96 0.25 0.07", "Ga 53 (5 O) 3.02 0.09 0.06", "In 7 (6 O) 3.02 0.18 0.29", "In 32 (6 O) 3.07 0.17 -0.10", "O 80 (InGa2) 3.31 0.10 0.09", "O 78 (In2Ga) 3.63 0.43 0.11", "O 105 (In3Ga) 3.63 -0.50 -0.08", "In 8 (7 O) 3.68 -0.02 0.05", "In 2 (5 O) 3.78 0.27 0.04", "In 4 (6 O) 3.79 0.06 -0.03", "In 26 (6 O) 3.82 -0.11 -0.07", "Ga 57 (4 O) 3.86 0.18 0.15"]}, "initial-state_shifts_in_r²SCAN_of_the_cell's_107_O": {"mean_change_from_the_perfect_film_of_the_15_within_4_Å_eV": 0.01, "greatest_eV": {"here": 1.02, "at_the_same_sites_in_the_perfect_film": 0.94}, "number_over_+0.8_eV": {"here": 4, "at_the_same_sites_in_the_perfect_film": 5}}, "mean_seconds_for_one_hole_on_16_vCPUs,_with_the_last_two_starting_from_r²SCAN's_orbitals": {"the start in PBEsol": 233, "r²SCAN": 415, "LAK": 634, "HSE06": 2414}, "run_times": ["r²SCAN ground state, with core levels and field gradients, in VASP, 2 runs (180 to 181 atoms): 490 to 672 s each on 16 vCPUs (AMD EPYC, Intel Xeon).", "single points with a core hole in r²SCAN, then LAK, then HSE06, in VASP, 3 runs (181 atoms): 2,988 to 4,318 s each on 16 vCPUs (AMD EPYC, Intel Xeon).", "LAK ground state, with core levels and field gradients, in VASP (181 atoms): 1,453 s on 16 vCPUs (AMD EPYC).", "HSE06 ground state, with core levels and field gradients, in VASP (181 atoms): 2,698 s on 16 vCPUs (Intel Xeon)."]}